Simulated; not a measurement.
{"formula": "Cs2CaPuO6", "space_group": "Fm-3m", "property": "relaxed structure and formation energy", "method": {"name": "r²SCAN", "program": "dft", "known_error": "On compounds of Pa to Cm in our tests, with or without rVV10, it missed over 50 measured formation enthalpies by 0.07 to 0.08 eV per atom and 147 volumes by 2.2% on average."}, "notes": ["A learned potential took the relaxation's first steps, and DFT finished it. No distortion of lower symmetry was looked for, except any that an order of spins or orbitals brings, so the crystal may be unstable against one.", "The values with spin–orbit coupling rest on a further run, with no atom moved. All the others leave it out. With Pa to Cm we haven't tested the coupling's effect on the formation energy against measurement, and it can differ much between functionals and between programs.", "The hull is built from a list of measured and predicted phases of these elements, in the same method. Most of those were relaxed by a learned potential and then loosely by DFT, which in a few left the potential's cell as it was.", "In our tests the cohesive energies of Th to Cm missed by up to 1 eV per atom.", "The density takes Pu's mass number as 244.", "The formation energy is relative to bcc Cs, fcc Ca, distorted δ-Pu (not its usual form, antiferromagnetic in r²SCAN, unlike the real metal) and O₂ molecules.", "Our list of phases has no other structure of this formula, so none was compared.", "Plutonium has no stable isotope, so this crystal is radioactive.", "Its two gaps alone don't show whether spin–orbit coupling has inverted the bands.", "Where empty 5f levels set the gap, that in r²SCAN can be far narrower than a hybrid functional's, and we haven't tested it against measurement.", "With spin–orbit coupling a gap in r²SCAN is usually too narrow, unless the bands are inverted, so it needn't be nearer the real one than the gap without."], "caution": "Some of these results are doubtful; see the notes after them.", "values": {"formation_energy_eV_per_atom": -2.298, "energy_above_hull_meV_per_atom": 88, "cohesive_energy_eV_per_atom": 4.67, "band_gap_eV": 0.62, "gap_is_direct": false, "least_direct_gap_eV": 0.64, "density_g_per_cm3": 6.24, "volume_Å3_per_atom": 17.19, "magnetic_order": "none", "formation_energy_with_spin_orbit_eV_per_atom": -2.375, "band_gap_with_spin_orbit_eV": 0.3, "least_direct_gap_with_spin_orbit_eV": 0.3, "dimensions_of_bonding": 3, "is_polar": false, "nearest_neighbours_Å": {"Pu–O": 1.98, "Ca–O": 2.44, "Cs–O": 3.13}, "neighbours": {"Cs": "12 O at 3.13 Å [CsO₁₂ cuboctahedron]", "Ca": "6 O at 2.44 Å [CaO₆ octahedron]", "Pu": "6 O at 1.98 Å [PuO₆ octahedron]", "O": "1 Pu at 1.98 Å, 1 Ca at 2.44 Å and 4 Cs at 3.13 Å"}, "shortest_distances_of_other_pairs_Å": {"Cs–Ca": 3.82, "Cs–Pu": 3.82}, "lowest_mixture_of_other_formulas": [{"formula": "Cs2PuO4", "space_group": "I4/mmm", "share_of_atoms": 0.467, "formation_energy_eV_per_atom": -2.454, "structure_is_from": "the Materials Project"}, {"formula": "Ca3PuO6", "space_group": "R-3", "share_of_atoms": 0.333, "formation_energy_eV_per_atom": -3.146, "structure_is_by_analogy": true}, {"formula": "CsO2", "space_group": "C2/c", "share_of_atoms": 0.2, "formation_energy_eV_per_atom": -0.957, "structure_is_from": "our own calculations"}], "energy_above_that_mixture_meV_per_atom": 88}, "structure": {"cell": {"a": 8.826}, "sites": [["Cs", "8c", 0.25, 0.25, 0.25], ["Ca", "4a", 0, 0, 0], ["Pu", "4b", 0.5, 0.5, 0.5], ["O", "24e", 0.2761, 0, 0]], "relaxed_in": "r²SCAN", "before_relaxation": {"source": "a calculated one from the Alexandria database", "space_group": "Fm-3m", "cell": {"a": 8.924}, "sites": [["Cs", "8c", 0.25, 0.25, 0.25], ["Ca", "4a", 0, 0, 0], ["Pu", "4b", 0.5, 0.5, 0.5], ["O", "24e", 0.2763, 0, 0]]}}, "notes_on_the_results": {"notes": ["With a gap as narrow as this crystal's, r²SCAN can put the wrong valley lowest, as it does in Ge.", "Through its 6 O, Ca shares corners with 6 Pu. Through its 6 O, Pu shares corners with 6 Ca. That count leaves out Cs.", "No moments survive from a start with parallel spins. The first, coarse run had moments, which died in the relaxation.", "The band gap is indirect, from W to Γ. The least direct gap lies at W."]}, "run_times": {"relaxation_and_ground_state": ["The learned potential PET-OMat, first guess at the structure, which DFT may not use (10 atoms): 13 s on 4 vCPUs (AMD EPYC).", "r²SCAN single point, 4 runs (10 atoms): from 7 s (4×4×4 k-mesh) to 34 s (4×4×4 k-mesh, spin-polarised) on 4 vCPUs (Intel Xeon), summing to 68 s.", "r²SCAN relaxation, 2 runs (10 atoms, 6×6×6 k-mesh, spin-polarised, 3 steps): 19 to 20 s each on 16 vCPUs (Intel Xeon).", "r²SCAN single point with band energies, 2 runs (10 atoms, 5×5×5 k-mesh): 9 s (bands at 23 k-points) and 12 s (bands at 48 k-points) on 4 vCPUs (Intel Xeon).", "r²SCAN+SOC single point with band energies (10 atoms, 4×4×4 k-mesh, bands at 10 k-points): 46 s on 4 vCPUs (Intel Xeon).", "r²SCAN+SOC single point with band energies (10 atoms, 4×4×4 k-mesh, with a search for the band edges over many further k-points): 40 s on 16 vCPUs (Intel Xeon).", "Together these used 31 vCPU-minutes."]}}